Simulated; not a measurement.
{"formula": "BaMoO3", "space_group": "Cm", "property": "surface energy and band edges", "of": {"face": "(0 0 1)", "terminations": ["3 O, with Ba at 0.24 Å beneath it as cut", "Mo, with BaO3 at 1.04 Å beneath it as cut"]}, "method": {"name": "r²SCAN+U (U = 2.7 eV on Mo) on a slab", "program": "dft"}, "notes": ["The cut breaks 19.9 Ba–O (2.90 to 3.15 Å), 9.9 Mo–O (2.07 to 2.10 Å) and 3.3 Mo–Mo (2.59 Å) bonds per nm², for the two new faces together.", "The slab's two sides differ, so its energy and stress are their means, and any pair of numbers is in the order of the terminations.", "In the slab, the orbitals that have a U started from the crystal's own filling. The free atoms were slightly shaken. The outer ions' other fillings weren't searched, and one may lie lower.", "The slab is bare and stoichiometric. A learned potential (PET-OMat) chose its cut and starting positions, from which r²SCAN+U relaxed it, with its middle held.", "The remaining notes are on the crystal's structure and ground state.", "The gap in r²SCAN+U may be too narrow, but a U on Mo or W can also open a gap in a crystal that is really a metal.", "r²SCAN+U can choose the wrong magnetic order, or give one to a crystal that really has none.", "With a U, an order of the d orbitals can distort a crystal far more than it really does."], "caution": "Some of these results are doubtful; see the notes after them.", "values": {"mean_surface_energy_J_per_m2": null, "ionisation_energy_eV": null, "electron_affinity_eV": null}, "structure": {"cell": {"a": 10.257, "b": 5.889, "c": 8.019, "beta": 115.58}, "sites": [["Ba", "2a", 0, 0, 0], ["Ba", "2a", 0.2111, 0, 0.6348], ["Ba", "2a", 0.429, 0, 0.2773], ["Mo", "2a", 0.592, 0, 0.7829], ["Mo", "2a", 0.7151, 0, 0.1356], ["Mo", "2a", 0.8324, 0, 0.4936], ["O", "2a", 0.4947, 0, 0.9573], ["O", "2a", 0.7038, 0, 0.6361], ["O", "2a", 0.9329, 0, 0.3142], ["O", "4b", 0.1905, 0.2698, 0.3091], ["O", "4b", 0.234, 0.2636, 0.9662], ["O", "4b", 0.4606, 0.2539, 0.6392]], "relaxed_in": "r²SCAN+U (U = 2.7 eV on Mo)", "starting_structure": "a calculated one from the Open Quantum Materials Database", "slab": {"atoms": 60, "thickness_A": 14.5, "surface_cell": {"a": 5.89, "b": 10.26, "gamma": 90.0}}}, "ground_state": {"method": "r²SCAN+U", "program": "dft", "energy_above_hull_meV_per_atom": 107, "magnetic_order": "antiferromagnetic"}, "notes_on_the_results": {"notes": ["Those differ slightly, which adds to the error of any difference between the runs, and can by itself fail a check.", "The slab, or the cell that it's set against, may not have kept the crystal's state of spins and orbitals. So its figures are unreliable, and none is given as a value.", "The remaining notes are on the crystal's structure and ground state.", "The crystal's relaxation began in space group R-3m with 15 atoms in the primitive cell, and didn't keep that symmetry.", "The crystal lies 107 meV per atom above another structure of this formula, one built by analogy with a form of SrMoO₃, in space group P4/mmm.", "Another structure of this formula, one from the Materials Project in space group P4/mmm, lies 87 meV per atom below the crystal.", "A U works against bonds between atoms of Mo or W, and favours moments in their place: in our tests with r²SCAN, it removed the pairs of MoO₂'s measured structure, and took the real La₂Mo₂O₇ from 9 to 67 meV per atom above the hull. This crystal has such bonds, so its energy above the hull is probably too high. Here such atoms have moments and lie near enough to bond, so those moments, the structure and any gap may be false."], "on_the_method": {"known_error": "None applies, since it gives no value."}}, "run_times": {"this_property": ["The learned potential PET-OMat, first guess at the structure, which DFT may not use (30 atoms): 12 s on 4 vCPUs (Intel Xeon).", "The learned potential PET-OMat, screening and relaxations of candidate slabs, 5 runs: from 2.0 min (at most 96 atoms, 1 face) to 7.3 min (at most 96 atoms, 8 faces) on 16 vCPUs (AMD EPYC), summing to 22 min.", "r²SCAN+U single point, 2 runs (90 atoms, spin-polarised, cell with vacuum): 52 min (25 k-points) and 2.2 h (100 k-points) on 32 vCPUs.", "r²SCAN+U single point, 22 runs (spin-polarised): from 28 s (30 atoms, 75 k-points) to 36 min (150 atoms, 10 k-points, cell with vacuum) on 16 vCPUs, summing to 2.9 h.", "r²SCAN+U single point, 3 runs (spin-polarised, cell with vacuum): from 8.3 min (90 atoms, 70 k-points) to 47 min (150 atoms, 30 k-points) on 32 vCPUs, summing to 76 min.", "r²SCAN+U relaxation in a fixed cell, 9 runs (spin-polarised): from 4.5 min (30 atoms, 75 k-points, 10 steps) to 40 min (90 atoms, 8 k-points, cell with vacuum, 9 steps) on 16 vCPUs, summing to 1.7 h.", "r²SCAN+U relaxation in a fixed cell, 3 runs (spin-polarised): from 16 min (90 atoms, 35 k-points, cell with vacuum, 11 steps) to 58 min (150 atoms, 8 k-points, cell with vacuum, 26 steps) on 32 vCPUs, summing to 97 min.", "r²SCAN+U single point with band energies (90 atoms, 70 k-points, bands at 29 k-points, spin-polarised, cell with vacuum): 14 min on 32 vCPUs (Intel Xeon).", "r²SCAN+U single point with band energies, 4 runs (spin-polarised): from 10 s (30 atoms, 24 k-points, bands at 1 k-point) to 32 min (150 atoms, 10 k-points, bands at 14 k-points, cell with vacuum) on 16 vCPUs, summing to 39 min.", "HSE06 single point with band energies (30 atoms, 24 k-points, bands at 3 k-points, spin-polarised): 2.0 min on 16 vCPUs (AMD EPYC).", "HSE06 single point with band energies (30 atoms, 24 k-points, bands at 3 k-points, spin-polarised): 45 s on 32 vCPUs (AMD EPYC).", "PBEsol+U single point, 2 runs (30 atoms, 9 k-points, spin-polarised): 17 to 22 s each on 4 vCPUs (AMD EPYC).", "PBEsol+U search for the lowest filling of the orbitals (30 atoms, 9 k-points, spin-polarised, light settings): 2.4 min on 4 vCPUs (AMD EPYC).", "HSE06 single point, unfinished, 2 runs (60 atoms, spin-polarised, cell with vacuum): 20 h (12 k-points) and 20 h (6 k-points) on 16 vCPUs (Intel Xeon).", "Together these used 927 vCPU-hours.", "These runs were for 8 cuts of its faces together."]}}